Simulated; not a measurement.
{"formula": "CaSeO4", "space_group": "Cmce", "property": "quasiparticle band gap", "method": {"name": "G₀W₀ from r²SCAN, without phonons or spin–orbit coupling, but for the values that name the coupling", "program": "dft", "known_error": "In our tests on 11 crystals to which it gave over 7 eV, G₀W₀ from r²SCAN missed the measured band gap by 0.45 eV on average and by up to 0.9, and was too wide in all five oxides and too narrow in three of four fluorides."}, "notes": ["For the gap with spin–orbit coupling, each band edge is moved as the coupling moves it in r²SCAN.", "Excitons absorb light below this gap: by some tens of meV in a covalent semiconductor, by up to several tenths of an eV in an oxide, and by 1 to 4 eV where molecular ions or separate groups, such as NO₂⁻ or VO₄³⁻, hold them.", "The DFT code gives the quasiparticle levels, and our own scripts extrapolate them in plane waves and k-points and interpolate them onto a denser mesh of k-points.", "Coordinates of k are in the reciprocal axes of the conventional cell."], "values": {"band_gap_eV": 7.34, "gap_type": "indirect", "valence_top_at": "zone-boundary point k = (0, 1, 0)", "conduction_bottom_at": "Γ", "least_direct_gap_eV": 7.6, "least_direct_gap_at": "Γ", "numerical_error_eV": 0.06, "quasiparticle_weight_at_valence_top": 0.79, "quasiparticle_weight_at_conduction_bottom": 0.84, "gap_between_the_same_states_in_r²SCAN_eV": 4.56, "gap_between_the_same_states_with_bare_exchange_eV": 15.2, "band_gap_with_spin_orbit_eV": 7.34, "least_direct_gap_with_spin_orbit_eV": 7.6}, "structure": {"cell": {"a": 7.204, "b": 14.414, "c": 6.376}, "sites": [["Ca", "8f", 0, 0.1247, 0.1204], ["Se", "8f", 0, 0.1233, 0.6165], ["O", "8f", 0, 0.0389, 0.7899], ["O", "8f", 0, 0.2184, 0.759], ["O", "16g", 0.1786, 0.1192, 0.4563]], "relaxed_in": "r²SCAN", "starting_structure": "a calculated one from the Materials Project"}, "ground_state": {"method": "r²SCAN", "program": "dft", "energy_above_hull_meV_per_atom": 0, "band_gap_eV": 4.56, "magnetic_order": "none"}, "notes_on_the_results": {"notes": ["On 24 k-points, with the screening and the empty bands cut off at 100 eV, G₀W₀'s gap is an unconverged 7.17 eV. Extrapolating the mesh, from 8 and 24 points, changes that by −0.01 eV. Extrapolating the basis, by runs with harder PAW files and cutoffs of up to 260 eV on a coarser mesh, and by a remainder that is fitted to higher cutoffs in small cells, changes it by +0.17 eV. The numerical error is about ±0.06 eV, mostly from the basis.", "Spin–orbit coupling changes r²SCAN's gap by under 0.02 eV."]}, "run_times": {"this_property": ["G₀W₀@r²SCAN quasiparticle energies with their ground state, 3 runs (24 atoms): from 25 s (4 k-points, 852 bands, 100 eV screening cutoff) to 59 s (4 k-points, 909 bands, 105 eV screening cutoff) on 4 vCPUs (AMD EPYC), summing to 2.2 min.", "G₀W₀@r²SCAN quasiparticle energies with their ground state, 2 runs (24 atoms): 31 s (4 k-points, 1,693 bands, 165 eV screening cutoff) and 35 s (24 k-points, 852 bands, 100 eV screening cutoff) on 16 vCPUs (AMD EPYC).", "G₀W₀@r²SCAN quasiparticle energies with their ground state (24 atoms, 4 k-points, 3,252 bands, 260 eV screening cutoff): 40 s on 60 vCPUs (AMD EPYC).", "r²SCAN single point with band energies (24 atoms, 36 k-points, bands at 7 k-points): 13 s on 4 vCPUs (AMD EPYC).", "r²SCAN+SOC single point with band energies (24 atoms, 36 k-points, with a search for the band edges over many further k-points): 22 s on 16 vCPUs (AMD EPYC).", "Together these used 73 vCPU-minutes."]}}